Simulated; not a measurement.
{"formula": "WSeS", "space_group": "P-6m2", "property": "point defect", "of": {"defect": "Se on S's site"}, "method": {"name": "r²SCAN+rVV10 supercell at one k-point, searched from several starting structures in PBEsol, corrected for its size, and set against HSE06's band edges", "program": "VASP 6.6.1, with our DFT code for the band edges and the permittivity, and pydefect 0.10.1 for the correction", "known_error": "This sort of defect wasn't checked systematically, but donors' levels deeper than 0.1 eV were 0.4 eV from measured ones on average, and anion vacancies' 0.6 eV; formation energies were 0.5 eV off for Schottky and Frenkel pairs, nearly all in halides, and a like calculation of neutral oxygen vacancies was 0.8 eV off."}, "notes": ["Charges from +2 to −2 were calculated, in a supercell of 54 atoms whose images lie 9.7 Å apart. There, at one mean-value k-point, away from Γ, VASP relaxed 14 defect structures with PBEsol, and then, with r²SCAN+rVV10, the best at each charge that the defect held. A relaxation stops, often at its first step in the second functional, once it is predicted to gain under 4 meV more in the first or 8 meV in the second, and that gain is counted. One that runs out of steps may have up to 50 meV left. The size correction (after Kumagai and Oba) uses a static permittivity of 6.0 to 14.1 by axis.", "The remaining notes are on the crystal's structure and ground state.", "With spin–orbit coupling a gap in r²SCAN+rVV10 is usually too narrow, so it needn't be nearer the real one than the gap without."], "caution": "Some of these results are doubtful; see the notes after them.", "values": {"host_band_gap_eV": 1.18, "stable_charges": [0], "transition_levels": [], "formation_energy_with_fermi_level_at_valence_band_top_eV": {"0": -0.05, "-1": 1.77}, "formation_energy_with_fermi_level_in_mid_gap_eV": -0.05, "growth_for_these_energies": {"favours_the_defect": "most", "chemical_potentials_from_elements_at_0_K_eV": {"Se": 0.0, "S": -0.45}, "in_equilibrium_with": ["the phases into which the crystal would decompose, in its place", "solid WS₂ from the Materials Project", "solid WSe₂ from the Materials Project"]}}, "structure": {"cell": {"a": 3.232, "c": 12.826}, "sites": [["W", "1a", 0, 0, 0], ["W", "1d", "1/3", "2/3", 0.5], ["Se", "2g", 0, 0, 0.3682], ["S", "2h", "1/3", "2/3", 0.1203]], "relaxed_in": "r²SCAN+rVV10", "starting_structure": "a calculated one from the Alexandria database"}, "ground_state": {"method": "r²SCAN+rVV10", "program": "our DFT code", "energy_above_hull_meV_per_atom": 13, "magnetic_order": "none"}, "notes_on_the_results": {"notes": ["Aligned by the mean electrostatic potential, HSE06's valence-band top lies 0.21 eV below r²SCAN+rVV10's, and its conduction-band bottom 0.10 eV above r²SCAN+rVV10's, whose gap is 0.87 eV with the supercell's settings. These values leave out spin–orbit coupling, which narrows the ground state's gap by 0.11 eV. Unless it is said below, a deep level stays put while those edges move, so its depth changes by that edge's shift.", "The defect is neutral at every Fermi level, with no level in the gap.", "At a charge of 0, it has 3 W at 2.54 Å, where S had 3 W at 2.42 Å.", "These energies put the crystal 13 meV per atom above its competing phases of other formulas, which is within the functional's error, so it is taken as level with them, which narrows the chemical potentials' range or fixes them.", "With the Fermi level at the valence-band top, the formation energy is 3.66 eV at a charge of −2. By these runs that charge is never stable, and in a larger cell the defect may not keep it.", "When neutral it costs about nothing, so it mixes freely with the host.", "At a charge of −1, where it isn't stable, the last carriers may be the band's own, which only so small a cell holds near the defect. An electron that might trap itself beside it wasn't sought. Only the nearest neighbours are listed, so longer bonds may be left out.", "The remaining notes are on the crystal's structure and ground state.", "The crystal's relaxation began in space group P3m1 with 6 atoms in the primitive cell, and ended within 0.03 Å of the higher symmetry of space group P-6m2.", "At its size, the gap in r²SCAN+rVV10 is typically 20 to 40% too narrow, by our tests, and can be under half the real one."]}, "run_times": {"this_property": ["Our DFT code, r²SCAN single point, 2 runs (6 atoms): 5 s (98 k-points) and 6 s (432 k-points) on 4 vCPUs (AMD EPYC).", "Our DFT code, r²SCAN single point with band energies, 3 runs (6 atoms): from 6 s (243 k-points, bands at 4 k-points) to 14 s (300 k-points, bands at 124 k-points) on 4 vCPUs (AMD EPYC), summing to 28 s.", "Our DFT code, HSE06 single point with band energies (6 atoms, 243 k-points, bands at 1 k-point): 45 s on 16 vCPUs (AMD EPYC).", "Our DFT code, HSE06 single point (6 atoms, 243 k-points): 25 s on 16 vCPUs (AMD EPYC).", "Our DFT code, r²SCAN DFPT Γ-point phonons, permittivity and Born charges with their ground state (6 atoms, 300 k-points, further k-points of its own for the field's response): 20 s on 16 vCPUs (AMD EPYC).", "pydefect, finite-size charge corrections, 14 runs: 2 to 4 s each on 4 vCPUs, summing to 35 s.", "Its runs, timed or not, include those on the perfect crystal, and any on an element, but not those behind its hull of competing phases."]}}